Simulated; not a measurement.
{"step": "Rh(CH2CHCH2)(CO)2* + H* → Rh(CO)2* + CH3CHCH2*", "face": "Rh(211)", "about": "Part of a network of reactions for the thermal atomic layer deposition of Rh on itself. The slab was cut from the crystal at rev-vdW-DF2's lattice (a = 3.811 Å), and is 8.4 Å thick, with its lowest 50% of atoms held. It has (111) terraces three atoms wide, between (100) steps. In rev-vdW-DF2's tests of this slab with Cl, CO and an adatom, a finer k-mesh than the energies' moved an energy of adsorption by up to 0.02 eV (1.3%), a wider cell (where the site was the same) by 0.006 eV (0.4%), and more held layers by 0.03 eV (1.7%), where the percentages are of those energies' mean size. The clean slab has no moment in rev-vdW-DF2, but r²SCAN+rVV10 has a magnetic state that is 2 meV an atom lower, which isn't used.", "method": "Plane-wave PAW DFT in our DFT code. rev-vdW-DF2 made the structures and vibrations, from starts that learned potentials proposed, and r²SCAN+rVV10, optB88-vdW and RPBE are single points on those structures. optB88-vdW is close kin to rev-vdW-DF2, so their agreement shows little, and RPBE has no dispersion, so it binds large fragments too weakly. A star marks what is adsorbed. Each fragment is alone in its cell on a clean face, where a film that grows is crowded and rough. Energies are electronic, with no zero-point energy unless they say so. The slab is Rh72, with its lowest 36 atoms held, in a cell of 1.07 nm² by 25 Å, with a dipole correction. Its k-mesh is 2×2 shifted for structures and 3×3 for energies, which are extrapolated from a Gaussian smearing of 0.2 eV. Each energy had a search for lower electronic states. rev-vdW-DF2's also tested for a magnet, and the other methods have spin only where it found one. Wavenumbers are with the slab held still, so by the reduced mass the stretch of a bond to one of its atoms is too low, by up to about half where that atom is much the lighter. Reactants and products are each at their lowest found, and apart, from runs that aren't among those timed here. For a metal complex that any cycle doses, a whole silane, H2, O2, O3 and N2O, that is only among the forms in which it lands from the gas. Atoms count as bonded within 1.22 times the sum of their covalent radii plus 0.1 Å, and hollows of different stacking aren't told apart.", "search": "The learned potential PET-MAD began 32 scans, and refined the lowest, which it also tried at 24 other places. Another learned potential climbed from 32 copies of the lowest tops. DFT tried 2 of the lowest paths, and a lower one may exist. Moves between sites and conformers are taken to be faster than the step. One calculator jumped between all these structures, which is the likely cause of any warning on its trajectory's energy.", "known_errors": ["Against 15 barriers of small molecules on Ru, Rh, Ir and NiAl, derived from measurements (three are those of functionals that match molecular beams, one of them RPBE), the mean absolute error was 0.41 eV (46% of the mean size) in rev-vdW-DF2, 0.50 (55%) in r²SCAN+rVV10, 0.35 (39%) in optB88-vdW and 0.16 (18%) in RPBE. On average rev-vdW-DF2 put the 7 from the gas 0.56 eV (77%) too low, the 5 splittings on the surface 0.29 eV (31%) too low and the 3 recombinations 0.28 eV (22%) too high. In rev-vdW-DF2, 29 differences between them of over 0.2 eV (0.87 on average) were 58% off, and 86% had the right sign. So rev-vdW-DF2 missed our pass mark (0.2 eV and 25%, with differences under 50% off and 85% right in sign). RPBE met it. Trends between faces are barely tested. No measured case had a halogen, a precursor or a large ligand, or was on Mo or a silicide.", "In all 26 whole reactions that were checked against tabulated enthalpies (of metal halides, carbonyls and RuO₄), all four methods put the way from the gaseous precursor to the film too far uphill, by a mean 1.6 to 1.9 eV a molecule (47% to 57% of the mean size). Their spread doesn't show this error, and how it's shared among the steps is unknown.", "A random 162 steps were searched again on PET-MAD alone, about three times as hard and from another seed. In rev-vdW-DF2 its top was over 0.1 eV lower (about 14% of a typical barrier) in 24, and that much higher in 11. Only 10 of the lower ones were converged saddles that lead to the products, and those were at most 0.5 eV lower.", "As a test of the program alone, VASP made r²SCAN+rVV10 single points on the same structures for 1099 steps of smaller fragments without spin. Its barriers differed from our DFT code's by a mean 0.004 eV (0.6% of their mean size), and by at most 0.03."], "outcome": "The top is a saddle that was converged on DFT's forces, with a negative curvature along its mode. DFT relaxations from its two sides gave the structures before and after it. Those could stop at 0.05 eV/Å, so either may be a shelf and no true minimum. It's the highest point of a path of several stages, not all of which DFT followed.", "top_above_the_reactants_eV": {"rev-vdW-DF2": 0.97, "r²SCAN+rVV10": 1.04, "optB88-vdW": 0.98, "RPBE": 0.9, "range": "0.14 eV, 14% of their mean size (0.07 eV without RPBE)"}, "reaction_energy_eV": {"rev-vdW-DF2": 0.05, "r²SCAN+rVV10": 0.12, "optB88-vdW": 0.02, "RPBE": -0.22, "range": "0.34 eV, 332% of their mean size (0.10 eV without RPBE)", "signs": "differ, but only by RPBE's"}, "rates": {"about": "By transition-state theory, at kT/h over the highest in free energy of the top and the two sides, with no tunnelling, diffusion or count of equivalent paths. Where two fragments meet, a constant is per site, and is to be multiplied by both coverages. The adsorbate's atoms vibrate harmonically on a rigid slab, with imaginary modes and those under 50 cm⁻¹ raised to that, which understates the entropy of what is loosely bound.", "°C": [200, 300, 400], "forward": {"rev-vdW-DF2_zero_point_change_to_the_top_eV": 0.01, "rev-vdW-DF2_prefactor_over_the_top_at_300_°C_per_s": "8.2e+12", "log10_rate_constant_per_s": {"rev-vdW-DF2": [2.5, 4.3, 5.6], "r²SCAN+rVV10": [1.7, 3.7, 5.1], "optB88-vdW": [2.4, 4.3, 5.6], "RPBE": [3.2, 4.9, 6.1], "range": [1.5, 1.2, 1.0], "range_without_RPBE": [0.8, 0.6, 0.5]}}, "backward": {"rev-vdW-DF2_zero_point_change_to_the_top_eV": -0.11, "rev-vdW-DF2_prefactor_over_the_top_at_300_°C_per_s": "3.8e+12", "log10_rate_constant_per_s": {"rev-vdW-DF2": [4.0, 5.5, 6.6], "r²SCAN+rVV10": [3.9, 5.5, 6.5], "optB88-vdW": [3.5, 5.1, 6.2], "RPBE": [1.8, 3.7, 5.0], "range": [2.2, 1.8, 1.6], "range_without_RPBE": [0.5, 0.4, 0.4]}}}, "in_rev-vdW-DF2": {"apart": {"Rh(CH2CHCH2)(CO)2*": "Rh to 5 Rh; C to 2 Rh; H to 1 Rh; C to 1 Rh (×3)", "H*": "H to 2 Rh", "Rh(CO)2*": "Rh to 5 Rh; C to 2 Rh; C to 1 Rh", "CH3CHCH2*": "C to 2 Rh; C to 1 Rh"}, "along_the_path": {"before": {"eV_against_the_top_on_the_structures_mesh": -0.45, "parting_Rh1–C7_Å": 2.19, "forming_C2–H14_Å": 2.32, "bonded": "Rh to 5 Rh; C to 1 Rh (×3); H to 3 Rh"}, "top": {"eV_against_the_top_on_the_structures_mesh": 0.0, "parting_Rh1–C7_Å": 2.13, "forming_C2–H14_Å": 1.38, "bonded": "Rh to 5 Rh; C to 1 Rh (×4); H to 2 Rh"}, "after": {"eV_against_the_top_on_the_structures_mesh": -0.41, "parting_Rh1–C7_Å": 2.15, "forming_C2–H14_Å": 1.14, "bonded": "Rh to 5 Rh; C to 1 Rh (×4); H to 1 Rh"}}, "at_the_top": {"bonds_to_the_slab_Å": {"Rh1–Rh(s)": [2.63, 2.69, 2.7, 2.7, 2.73], "C2–Rh(s)": [2.31], "C5–Rh(s)": [2.24], "C10–Rh(s)": [2.02], "C12–Rh(s)": [1.99], "H14–Rh(s)": [1.79, 1.97]}, "own_bonds_Å": {"C2–C5": 1.46, "Rh1–C7": 2.13, "C5–C7": 1.44, "Rh1–C10": 2.01, "C10–O11": 1.18, "Rh1–C12": 2.0, "C12–O13": 1.18, "C2–H14": 1.38}, "bader_charge_e": -0.28, "bader_charges_e": {"Rh1": 0.3, "C2": -0.1, "C5": -0.06, "C7": -0.09, "C10": 0.81, "O11": -1.1, "C12": 0.81, "O13": -1.09}, "work_function_eV": {"clean": 5.15, "with_it": 4.89}, "d_band_centre_of_the_bonded_atoms_when_clean_eV": -1.73, "largest_move_of_a_slab_atom_Å": 0.23, "wavenumbers_cm-1": "506i 27 50 73 87 108 113 139 158 195 205 298 331 361 374 375 384 395 406 418 486 589 711 875 894 948 959 1023 1069 1174 1195 1350 1384 1406 1436 1764 1794 2967 2993 3040 3057 3074", "structure_Å": "Rh1 0.00 0.00 0.88; C2 0.18 -3.51 2.28; H3 1.24 -3.61 2.52; H4 -0.44 -4.31 2.70; C5 -0.36 -2.16 2.43; H6 -1.42 -2.10 2.71; C7 0.45 -1.00 2.71; H8 1.53 -1.17 2.77; H9 0.07 -0.33 3.49; C10 1.32 1.40 1.48; O11 1.83 1.82 2.46; C12 -1.86 0.48 1.47; O13 -2.29 1.19 2.31; H14 0.13 -4.11 1.03; Rh(s) -1.03 0.90 -1.45; Rh(s) 1.09 -0.84 -1.42; Rh(s) 1.41 1.73 -0.51; Rh(s) -0.39 -2.59 0.23; Rh(s) -2.48 -0.79 0.08; Rh(s) 1.79 -4.30 0.00"}}, "run_times": ["a search for a fragment's poses with the learned potential PET-MAD (85 atoms): 1,250 s on 16 vCPUs (AMD EPYC).", "a search for a step's saddles with the learned potential PET-MAD (86 atoms): 2,162 s on 16 vCPUs (AMD EPYC).", "rev-vdW-DF2 search for a saddle and its ends in our DFT code, with the learned potential PET-MAD choosing the steps, 2 runs (86 atoms): 793 to 1,269 s each on 16 vCPUs (AMD EPYC, Intel Xeon).", "rev-vdW-DF2 relaxation of a slab in our DFT code (72 atoms): 34 s on 16 vCPUs (AMD EPYC).", "rev-vdW-DF2 single point on a slab in our DFT code, with a search for lower electronic states, 3 runs (72 to 86 atoms): 25 to 1,304 s each on 16 vCPUs (AMD EPYC, Intel Xeon).", "r²SCAN+rVV10 single point on a slab in our DFT code, with a search for lower electronic states, 2 runs (72 to 86 atoms): 122 to 241 s each on 16 vCPUs (AMD EPYC).", "optB88-vdW single point on a slab in our DFT code, with a search for lower electronic states, 2 runs (72 to 86 atoms): 38 to 131 s each on 16 vCPUs (AMD EPYC, Intel Xeon).", "RPBE single point on a slab in our DFT code, with a search for lower electronic states, 2 runs (72 to 86 atoms): 29 to 44 s each on 16 vCPUs (AMD EPYC).", "searches for saddles and their ends with a learned potential, and not DFT (86 atoms): 30 s on one shared H100.", "rev-vdW-DF2 force constants of an adsorbate by finite differences in our DFT code, 3 runs (86 atoms): 423 to 1,555 s each on 16 vCPUs (AMD EPYC, Intel Xeon)."]}